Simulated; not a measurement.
{"formula": "Ti4SnON2", "space_group": "P-6m2", "property": "band gap", "method": {"name": "HSE06, without phonons or spin–orbit coupling", "program": "dft", "known_error": "In our tests HSE06 closed several narrow gaps, of up to 0.3 eV, and an optical one of 0.75 eV. A zero can also be false where the real crystal has a lower symmetry."}, "notes": ["The calculation keeps the crystal's symmetry, so it could miss a gap that needs orbitals or charges to order, or atoms to pair."], "values": {"band_gap_eV": 0.0, "band_gap_with_spin_orbit_eV": null}, "structure": {"cell": {"a": 3.063, "c": 11.831}, "sites": [["Ti", "2g", 0, 0, 0.3821], ["Ti", "2h", "1/3", "2/3", 0.1981], ["Sn", "1a", 0, 0, 0], ["O", "1d", "1/3", "2/3", 0.5], ["N", "2i", "2/3", "1/3", 0.2908]], "relaxed_in": "r²SCAN", "starting_structure": "a calculated one from the Open Quantum Materials Database"}, "ground_state": {"method": "r²SCAN", "program": "dft", "energy_above_hull_meV_per_atom": 52, "band_gap_eV": 0.0, "band_gap_with_spin_orbit_eV": 0.0, "magnetic_order": "none"}, "notes_on_the_results": {"notes": ["HSE06 with spin–orbit coupling wasn't run, since so plain a metal would have no gap with it either."]}, "run_times": {"this_property": ["HSE06 single point with band energies (8 atoms, 243 k-points, bands at 7 k-points): 29 s on 16 vCPUs (AMD EPYC).", "HSE06 single point (8 atoms, 243 k-points): 18 s on 16 vCPUs (AMD EPYC).", "Together these used 13 vCPU-minutes."]}}